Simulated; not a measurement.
{"step": "RhCl(PF3)2* → Rh(PF3)2* + Cl*", "covered_by": "O*, 14 in the cell, or 7.9 a nm²", "face": "Rh(211)", "about": "Part of a network of reactions for the thermal atomic layer deposition of Rh on itself. The slab was cut from the crystal at rev-vdW-DF2's lattice (a = 3.811 Å), and is 8.4 Å thick, with its lowest 50% of atoms held. It has (111) terraces three atoms wide, between (100) steps. In rev-vdW-DF2's tests of this slab with Cl, CO and an adatom, a finer k-mesh than the energies' moved an energy of adsorption by up to 0.02 eV (1.3%), a wider cell (where the site was the same) by 0.006 eV (0.4%), and more held layers by 0.03 eV (1.7%), where the percentages are of those energies' mean size. The clean slab has no moment in rev-vdW-DF2, but r²SCAN+rVV10 has a magnetic state that is 2 meV an atom lower, which isn't used.", "method": "Plane-wave PAW DFT in our DFT code. rev-vdW-DF2 made the structures and vibrations, from starts that learned potentials proposed, and r²SCAN+rVV10, optB88-vdW and RPBE are single points on those structures. optB88-vdW is close kin to rev-vdW-DF2, so their agreement shows little. RPBE has no dispersion, so it binds large fragments too weakly, to the slab and to each other. A star marks what is adsorbed. Energies are electronic, with no zero-point energy unless they say so. PET-MAD ran with D3 dispersion. The slab is Rh120, with its lowest 60 atoms held, in a cell of 1.78 nm² by 25 Å, with a dipole correction. Its k-mesh is 2×2 shifted for structures and 2×2 shifted for energies, which are extrapolated from a Gaussian smearing of 0.2 eV. Each energy had a search for lower electronic states. rev-vdW-DF2's also tested for a magnet, and the other methods have spin only where it found one. In a bond or a structure the slab's atoms are marked (s) and the layer's (l), and z is from the slab's highest atom under the layer alone. Atoms count as bonded within 1.22 times the sum of their covalent radii plus 0.1 Å, and hollows of different stacking aren't told apart. Wavenumbers are with the slab held still, so by the reduced mass the stretch of a bond to one of its atoms is too low, by up to about half where that atom is much the lighter. The layer is held still too, so the stretch of a heavy atom's bond to one of its light atoms can be several times too low. The layer's copies are spectators, and whatever the equation names is added to them. Every structure has that same count, which stay whole on the slab but are arranged anew, and its energy is taken against the layer alone, as its own search arranged it, which needn't be the lowest way. What is added can squeeze the spectators into the rest of a small cell, which can cost more than on a wide face at this coverage. Only a metal atom that is added, bare or in a complex, may bond to spectators, and not if one of its ligands is their like. Any other bond to one counts as another species, and so as another step. Whether such a layer would form, or last at a process's temperature, isn't tested here. Each reactant and product is at its lowest found, in a cell of its own with the whole layer. But RhCl(PF3)2* was sought by landing the free molecule, so a lower form may lie behind a barrier. A path may pass through such a form, and the values still count from the given one.", "the_layer_alone_in_rev-vdW-DF2": {"copies_by_their_bonds": {"O to 3 Rh": 13, "O to 2 Rh": 1}}, "search": "The learned potential PET-MAD began 18 scans and 40 guesses with the bonds half made, tried tops in 80 further arrangements of the spectators, and refined the lowest. Another search began from a low pose of RhCl(PF3)2* that DFT had relaxed, and DFT also tried pulling that apart. DFT tried only the lowest few paths, and a lower one may exist. Moves between sites, of the spectators too, are taken to be faster than the step.", "known_errors": ["Against 15 barriers of small molecules on Ru, Rh, Ir and NiAl, derived from measurements (three are those of functionals that match molecular beams, one of them RPBE), the mean absolute error was 0.41 eV (46% of the mean size) in rev-vdW-DF2, 0.50 (55%) in r²SCAN+rVV10, 0.35 (39%) in optB88-vdW and 0.16 (18%) in RPBE. On average rev-vdW-DF2 put the 7 from the gas 0.56 eV (77%) too low, the 5 splittings on the surface 0.29 eV (31%) too low and the 3 recombinations 0.28 eV (22%) too high. In rev-vdW-DF2, 29 differences between them of over 0.2 eV (0.87 on average) were 58% off, and 86% had the right sign. So rev-vdW-DF2 missed our pass mark (0.2 eV and 25%, with differences under 50% off and 85% right in sign). RPBE met it. Trends between faces are barely tested. No measured case had a halogen, a precursor or a large ligand, or was on Mo or a silicide.", "In all 26 whole reactions that were checked against tabulated enthalpies (of metal halides, carbonyls and RuO₄), all four methods put the way from the gaseous precursor to the film too far uphill, by a mean 1.6 to 1.9 eV a molecule (47% to 57% of the mean size). Their spread doesn't show this error, and how it's shared among the steps is unknown.", "That check is of clean faces. Among spectators only two values were checked, water's binding among O on Ru and CO's barrier to burning among O on Rh (with 0.44 of a layer, against the measured 0.5), and the mean absolute error was 0.18 eV (20% of the mean size) in rev-vdW-DF2, 0.33 (37%) in r²SCAN+rVV10, 0.18 (21%) in optB88-vdW and 0.27 (30%) in RPBE. These are too few for a pass.", "A lower arrangement may exist. A fragment that is no step's reactant has seldom had such a start.", "Of 161 random states and tops on covered faces, a search twice as long from another seed found one lower by over 0.1 eV for 29 (18%), by 1.12 eV at most, and only a higher one for 25. It found one for 1 of the 2 that had none.", "In 14 random cases with no spin in the narrower cells, VASP's r²SCAN+rVV10 gave the saddles' heights over their two ends within 0.008 eV of this program's on average (1.0% of their mean size), and 0.04 eV at worst."], "outcome": "The top is a saddle that was converged on DFT's forces, with a negative curvature along its mode. DFT relaxations from its two sides gave the structures before and after it. Those could stop at 0.05 eV/Å, so either may be a shelf and no true minimum.", "top_above_the_reactants_eV": {"covered": {"rev-vdW-DF2": 0.63, "r²SCAN+rVV10": 0.56, "optB88-vdW": 0.6, "RPBE": 0.76, "range": "0.20 eV, 31% of their mean size (0.07 eV without RPBE)"}, "clean": {"rev-vdW-DF2": 0.08, "r²SCAN+rVV10": 0.07, "optB88-vdW": 0.07, "RPBE": 0.03}}, "top_above_the_free_molecule_eV": {"covered": {"rev-vdW-DF2": -2.04, "r²SCAN+rVV10": -2.62, "optB88-vdW": -2.09, "RPBE": 0.17, "range": "2.79 eV, 161% of their mean size (0.58 eV without RPBE)", "signs": "differ, but only by RPBE's"}, "clean": {"rev-vdW-DF2": -4.16, "r²SCAN+rVV10": -4.73, "optB88-vdW": -4.16, "RPBE": -2.19}}, "rise_of_the_top_from_the_clean_face_eV": {"rev-vdW-DF2": 2.12, "r²SCAN+rVV10": 2.11, "optB88-vdW": 2.06, "RPBE": 2.36, "range": "0.30 eV, 14% of their mean size (0.06 eV without RPBE)", "signs": "agree"}, "entrance": "PET-MAD pressed the molecule through the layer onto the slab and lifted it off in several ways, and DFT relaxed only the highest point of the lowest one or two, with the height of its centre held and springs that keep its bonds from stretching far, which can raise it. A point whose layer then moved by over 0.8 Å is passed over, so the easiest way in may be lower. It lay 2.6 Å from the slab, and at 0.55 eV against the free molecule in rev-vdW-DF2. It was still 1.4 Å above the layer there, so that energy probably comes from bending the molecule or rearranging the layer, which weren't told apart. It may be a real cost of getting ready to bind, or may be the search's. The layer moved by up to 0.3 Å in that relaxation, so a point further in may lie higher.", "rates": {"about": "By transition-state theory, at kT/h over the highest in free energy of the top and the two sides, with no tunnelling, diffusion or count of equivalent paths. Where two fragments meet, a constant is per site, and is to be multiplied by both coverages. The adsorbate's atoms vibrate harmonically on a rigid slab, with imaginary modes and those under 50 cm⁻¹ raised to that, which understates the entropy of what is loosely bound. They leave out the layer's own vibrations and the entropy of its arrangements. The products apart have no energy here, so no rise to them is counted.", "°C": [200, 300, 400], "forward": {"rev-vdW-DF2_zero_point_change_to_the_top_eV": -0.01, "rev-vdW-DF2_prefactor_over_the_top_at_300_°C_per_s": "5.7e+12", "log10_rate_constant_per_s": {"rev-vdW-DF2": [6.2, 7.3, 8.2], "r²SCAN+rVV10": [6.9, 7.9, 8.7], "optB88-vdW": [6.4, 7.5, 8.3], "RPBE": [4.8, 6.2, 7.2], "range": [2.1, 1.7, 1.5], "range_without_RPBE": [0.7, 0.6, 0.5]}}, "from_the_gas": {"about": "Of an ideal gas that is trapped at every collision, and then either leaves or takes this step, on 15 sites a nm². It assumes a free way to where the path begins, which may be a ready hole in the layer, so the real chance may be orders of magnitude lower.", "collisions_per_site_and_s_at_10_Pa": [4600.0, 4100.0, 3800.0], "log10_chance_per_collision_if_the_way_in_is_free": {"rev-vdW-DF2": [0.0, 0.0, 0.0], "r²SCAN+rVV10": [0.0, 0.0, 0.0], "optB88-vdW": [0.0, 0.0, 0.0], "RPBE": [-8.4, -7.9, -7.5], "range": [8.4, 7.9, 7.5], "range_without_RPBE": [0.0, 0.0, 0.0]}}}, "in_rev-vdW-DF2": {"apart": {"RhCl(PF3)2*": "Rh to 5 Rh; Cl to 2 Rh; P to 1 Rh"}, "along_the_path": {"before": {"eV_against_the_top_on_the_structures_mesh": -0.26, "parting_Rh1–Cl2_Å": 2.55, "bonded": "Rh to 5 Rh; Cl to 3 Rh; P to 1 Rh"}, "top": {"eV_against_the_top_on_the_structures_mesh": 0.0, "parting_Rh1–Cl2_Å": 3.89, "bonded": "Rh to 5 Rh; Cl to 3 Rh; P to 1 Rh"}, "after": {"eV_against_the_top_on_the_structures_mesh": -0.02, "parting_Rh1–Cl2_Å": 4.34, "bonded": "Rh to 5 Rh; Cl to 2 Rh; P to 1 Rh"}}, "at_the_top": {"bonds_to_the_slab_Å": {"Rh1–Rh(s)": [2.63, 2.66, 2.69, 2.71, 2.75], "Cl2–Rh(s)": [2.41, 2.66, 2.78], "P4–Rh(s)": [2.83]}, "own_bonds_Å": {"Rh1–P4": 2.2, "F3–P4": 1.59, "P4–F5": 1.58, "P4–F6": 1.57, "Rh1–P8": 2.19, "F7–P8": 1.57, "P8–F9": 1.57, "P8–F10": 1.57}, "bader_charge_e": -0.3, "bader_charges_e": {"Rh1": -0.09, "Cl2": -0.38, "F3": -0.79, "P4": 2.42, "F5": -0.79, "F6": -0.78, "F7": -0.78, "P8": 2.48, "F9": -0.8, "F10": -0.79}, "work_function_eV": {"the_layer_alone": 5.82, "with_it": 5.95}, "wavenumbers_cm-1": "32 35 49 55 70 77 83 86 86 114 126 160 177 195 204 224 250 277 319 346 361 371 481 492 777 785 821 832 850 854", "to_the_nearest_spectators_Å": ["F3–O(l) 2.83", "F9–O(l) 3.11", "Cl2–O(l) 3.13"], "structure_Å": "Rh1 0.00 0.00 0.60; Cl2 2.74 2.57 1.60; F3 -1.32 2.84 2.00; P4 -0.93 1.30 2.12; F5 0.05 1.51 3.35; F6 -2.16 0.79 2.94; F7 2.14 -0.96 2.88; P8 0.80 -1.33 2.15; F9 1.06 -2.85 1.87; F10 -0.11 -1.51 3.43; Rh(s) -0.24 1.18 -1.74; Rh(s) 0.28 -1.45 -1.71; Rh(s) 2.15 0.27 -1.03; Rh(s) -1.80 -1.79 -0.21; Rh(s) -2.41 0.83 -0.25; Rh(s) 1.73 2.83 -0.85; Rh(s) 3.86 4.54 -0.01; Rh(s) 4.16 1.79 -0.18; O(l) 0.27 3.88 -0.09; O(l) -0.07 -5.59 0.93; O(l) 5.38 3.30 0.09"}}, "notes": ["On the clean face, the Rh–Cl distance is already 2.88 Å in the minimum before the saddle, which is past what counts as a bond. "], "doubts": ["Some of these results are doubtful; see the notes after them."], "notes_on_the_results": {"doubts": ["RhCl(PF3)2*, with the layer, moves an atom of the slab by about 0.85 Å, so it doesn't simply lie on the face as that was cut.", "On PET-MAD 12 of 112 starts of RhCl(PF3)2* broke up, so it may split where it reaches the slab, as most of those starts put it in a ready hole in the layer. Its state is only the lowest that stayed whole.", "RhCl(PF3)2* on the clean face is 0.16 eV higher in rev-vdW-DF2 in the lowest pose found with no bond past the usual limit.", "In rev-vdW-DF2 3 of 5 starts of RhCl(PF3)2* on the clean face didn't stay as they were. The lowest of those became Rh(PF3)* + PF3* + Cl*, 0.68 eV below the given state, which may be short-lived.", "On PET-MAD 63 of 112 starts of RhCl(PF3)2* on the clean face broke up, so it may split as it lands. Its state is only the lowest that stayed whole.", "On a rigid slab the saddle has no imaginary mode, so its lowest one is left out of the rates."]}, "run_times": ["a search for a fragment's layers with the learned potential PET-MAD (160 atoms): 5,590 s on 16 vCPUs (Intel Xeon).", "anneals by molecular dynamics, and relaxations with a learned potential, and not DFT (134 atoms): 45 s on one shared H100.", "relaxations with a learned potential, and not DFT (134 atoms): 1 s on one shared H100.", "rev-vdW-DF2 relaxation of a slab in our DFT code, 5 runs (134 atoms): 206 to 1,100 s each on 16 vCPUs (AMD EPYC, Intel Xeon).", "rev-vdW-DF2 single point on a slab in our DFT code, with a search for lower electronic states, 4 runs (134 to 144 atoms): 62 to 1,778 s each on 16 vCPUs (AMD EPYC, Intel Xeon).", "a search for a fragment's poses with the learned potential PET-MAD (130 atoms): 2,266 s on 16 vCPUs (AMD EPYC).", "a search for a step's saddles with the learned potential PET-MAD, 4 runs (130 to 144 atoms): 1,380 to 2,959 s each on 16 vCPUs (AMD EPYC).", "a search for a fragment's poses among spectators with the learned potential PET-MAD (144 atoms): 3,944 s on 16 vCPUs (Intel Xeon).", "rev-vdW-DF2 search for a saddle and its ends in our DFT code, with the learned potential PET-MAD choosing the steps, 4 runs (144 atoms): 2,018 to 6,323 s each on 16 vCPUs (AMD EPYC, Intel Xeon).", "r²SCAN+rVV10 single point on a slab in our DFT code, with a search for lower electronic states, 2 runs (134 to 144 atoms): 436 to 736 s each on 16 vCPUs (Intel Xeon).", "optB88-vdW single point on a slab in our DFT code, with a search for lower electronic states, 2 runs (134 to 144 atoms): 95 to 145 s each on 16 vCPUs (AMD EPYC, Intel Xeon).", "RPBE single point on a slab in our DFT code, with a search for lower electronic states, 2 runs (134 to 144 atoms): 96 to 120 s each on 16 vCPUs (AMD EPYC, Intel Xeon).", "rev-vdW-DF2 force constants of an adsorbate by finite differences in our DFT code, 2 runs (144 atoms): 2,040 to 2,787 s each on 16 vCPUs (Intel Xeon)."]}